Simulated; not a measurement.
{"formula": "Ti2Au6Al", "space_group": "P4_2/mnm", "property": "Mössbauer parameters", "of": {"nucleus": "197Au"}, "method": {"name": "r²SCAN", "program": "dft", "known_error": "Those of linear gold(I) were 11 to 38% too small, and those of square-planar gold(III) up to 1.9 mm/s off, most of all where the measured one is near zero."}, "notes": ["Spin–orbit coupling is left out, which can move the gradients at and beside Au. In our tests it moved some heavy elements' by next to nothing, and Bi's in Bi₂Se₃ by over half.", "Where the asymmetry is near 1, the signs and Vzz's axis say little.", "The line was fitted to shifts from −1.47 to +2.45 mm/s, so one outside that range may be further off."], "structure": {"cell": {"a": 8.278, "c": 4.401}, "sites": [["Ti", "4f", 0.2971, 0.2971, 0], ["Au", "4g", 0.373, 0.627, 0], ["Au", "8i", 0.0306, 0.6771, 0], ["Al", "2a", 0, 0, 0]], "relaxed_in": "r²SCAN", "starting_structure": "a calculated one from the Alexandria database"}, "values": {"sites": {"Au1": {"isomer_shift_mm_per_s": null, "quadrupole_splitting_mm_per_s": 1.18, "Vzz_1e21_V_per_m2": 10.2, "asymmetry": 0.77, "Vzz_axis": "at right angles to c"}, "Au2": {"isomer_shift_mm_per_s": null, "quadrupole_splitting_mm_per_s": -0.54, "Vzz_1e21_V_per_m2": -4.49, "asymmetry": 0.94, "Vzz_axis": "at right angles to c"}}}, "ground_state": {"method": "r²SCAN", "program": "dft", "energy_above_hull_meV_per_atom": 59, "magnetic_order": "none"}, "notes_on_the_results": {"notes": ["The parameters are for atoms at rest. Velocities are for the γ ray of 77.3 keV. The splitting has the sign of eQVzz, for the ground level's tabulated quadrupole moment Q of +547 mb (Stone, IAEA, INDC(NDS)-0833, 2021). A site's number counts its element's sites in the structure's order.", "At Au1 the isomer shift comes out as +2.76 mm/s.", "At Au2 the isomer shift comes out as +3.18 mm/s.", "By Löwdin's projections in the DFT code, Au1's d orbitals hold 9.64 electrons, and dxy + dx²−y² − (dxz + dyz)/2 − dz² is −0.01, with z along the axis of Vzz; Au2's d orbitals hold 9.64 electrons, and dxy + dx²−y² − (dxz + dyz)/2 − dz² is −0.02, with z along the axis of Vzz. These counts move charge from anions to cations, so they compare only between sites with like neighbours, and to about 0.03 electron. A positive imbalance makes Vzz more positive, but uneven p orbitals, which aren't counted, often outweigh it.", "The isomer shift is against a source in Pt, from the density at the nucleus by a straight line that is fitted to the measured shifts of 12 sites. It misses those by nearly a fifth of their range, so the shift isn't given as a value."]}, "run_times": {"this_property": ["r²SCAN single point with electric field gradients (18 atoms, 648 k-points): 2.1 min on 4 vCPUs (Intel Xeon).", "r²SCAN single point with electric field gradients on a coarser k-mesh as a check (18 atoms, 300 k-points): 1.7 min on 4 vCPUs (Intel Xeon).", "r²SCAN single point (18 atoms, 300 k-points): 72 s on 4 vCPUs (Intel Xeon).", "Together these used 20 vCPU-minutes."]}}